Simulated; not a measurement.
{"formula": "KYbW2O8", "space_group": "C2/c", "property": "the electronic and static permittivities, Born charges and optical vibrations at Γ", "method": {"name": "the dielectric response, starting from the crystal as relaxed in r²SCAN+rVV10", "program": "our DFT code", "run_in": "r²SCAN+rVV10, with HSE06's ε∞", "as_run": ["Our DFT code calculated the vibrations at Γ and the Born charges in r²SCAN+rVV10, from the forces and the Berry phases with atoms moved, for the relaxed crystal, in its magnetic order. Perturbation theory here doesn't take that functional with spin, so the electronic permittivity is HSE06's, on the same structure. In our tests HSE06's electronic permittivity was 5% below the measured one in MnO, and 7 to 25% below PBEsol+U's in four oxides."], "by_quantity": ["birefringence: HSE06, on the structure from r²SCAN+rVV10, of the electrons alone, at long wavelengths; in size", "electronic permittivity: HSE06, on the structure from r²SCAN+rVV10", "refractive index: HSE06, on the structure from r²SCAN+rVV10, of the electrons alone, at long wavelengths"], "in_general": "Perturbation theory gives the electronic permittivity and, except in most magnets, the Born charges. Where it can't take the ground state's functional, another stands in. Harmonic vibrations give the ions' part. Against measurements, r²SCAN's electronic permittivity was typically 5% off (HSE06's 2%), at worst 31% high or 66% low, and the top frequency 3%. Across 120 crystals, r²SCAN's static permittivity was typically 4% off below 20, and 21% above. Our DFT code gives the electrons' response and force constants. A repeat uses VASP. Our own scripts take slopes where runs give only forces or Berry phases, impose symmetry and sum rules, find the modes, and apply Gonze and Lee's formulas."}, "notes": ["Our DFT code calculated the vibrations at Γ and the Born charges in r²SCAN+rVV10, from the forces and the Berry phases with atoms moved, for the relaxed crystal, in its magnetic order. Perturbation theory here doesn't take that functional with spin, so the electronic permittivity is HSE06's, on the same structure. In our tests HSE06's electronic permittivity was 5% below the measured one in MnO, and 7 to 25% below PBEsol+U's in four oxides."], "caution": "Some of these results are doubtful; see the notes after them.", "structure": {"cell": {"a": 10.549, "b": 10.22, "c": 7.455, "beta": 130.61}, "sites": [["K", "4e", 0, 0.2006, 0.25], ["Yb", "4e", 0, 0.7723, 0.25], ["W", "8f", 0.1982, 0.4995, 0.7351], ["O", "8f", 0.0232, 0.3904, 0.9689], ["O", "8f", 0.1225, 0.0817, 0.6868], ["O", "8f", 0.1921, 0.4236, 0.445], ["O", "8f", 0.2234, 0.16, 0.1242]], "relaxed_in": "r²SCAN+rVV10", "starting_structure": "a calculated one from the Materials Project"}, "values": {"electronic_permittivity": "3.97 (in HSE06, on the structure from r²SCAN+rVV10)", "static_permittivity": null, "refractive_index": "1.992 (in HSE06, on the structure from r²SCAN+rVV10)", "birefringence": "0.075 (in HSE06, on the structure from r²SCAN+rVV10)", "lowest_optical_vibration_at_Γ_in_cm⁻¹": "-35 (in r²SCAN+rVV10)", "highest_vibration_at_Γ_without_the_longitudinal_shift_in_cm⁻¹": "939 (in r²SCAN+rVV10)", "highest_vibration_at_Γ_with_the_longitudinal_shift_in_cm⁻¹": 951}, "notes_on_the_results": {"notes": ["Electronic permittivity ε∞, with the ions held: 3.82 along b, and from 3.98 to 4.11 in the plane of a and c, with a mean of 3.97. Well below the gap and above the vibrations, the mean gives a refractive index of 1.992, and the birefringence is 0.075.", "Born charges in e, as means over directions, with their range over an element's sites: K +1.25, Yb +4.92, W +5.91, O −2.48 to −2.08.", "The static permittivity is too unsure to count as a result. A vibration at Γ is imaginary, at 35i cm⁻¹, so in r²SCAN+rVV10 the crystal would distort, unless zero-point motion or heat holds it. The ions' response holds only at a minimum. Moving the atoms along the vibration at 35i cm⁻¹ would lower the space group to P-1. As calculated, the static permittivity would be 11.6 along b, and from 12.8 to 336 in the plane of a and c, with a mean of 120.", "Optical vibrations at Γ, without the longitudinal shift, run from 35i to 939 cm⁻¹, and number 69. The lowest one's kinetic energy is 78% Yb and 15% W, and the highest one's 97% O. With the field that a long polar wave brings, the highest frequency in any direction is 951 cm⁻¹.", "For comparison, the crystal was relaxed again and calculated wholly in PBEsol, with a U of 6.2 eV on W and 5.4 eV on Yb, without dispersion forces. Its volume there is 0.8% larger. That gives a mean electronic permittivity of 4.53 and no firm static one, with the lowest vibration at 39i cm⁻¹."], "on_the_method": {"caveats": ["The static permittivity is too unsure to count as a result. A vibration at Γ is imaginary, at 35i cm⁻¹, so in r²SCAN+rVV10 the crystal would distort, unless zero-point motion or heat holds it."]}}, "run_times": {"this_calculation": ["Our DFT code, r²SCAN+rVV10 finite-difference Γ-point phonons with their ground state, 2 runs (24 atoms, spin-polarised): 5.8 h (75 k-points) and 17 h (294 k-points) on 16 vCPUs.", "Our DFT code, r²SCAN+rVV10 single point with Berry-phase polarisation, 37 runs (24 atoms, 5×5×5 k-mesh, spin-polarised): 3.0 to 30 min each on 16 vCPUs, summing to 7.3 h.", "Our DFT code, r²SCAN+rVV10 single point with Berry-phase polarisation, with its SCF unconverged, 3 runs (24 atoms, 5×5×5 k-mesh, spin-polarised): 6.8 to 7.0 min each on 16 vCPUs (AMD EPYC), summing to 21 min.", "Our DFT code, HSE06 single point (24 atoms, 3×3×3 k-mesh, spin-polarised): 14 min on 16 vCPUs (AMD EPYC).", "Our DFT code, HSE06 DFPT permittivity and Born charges with their ground state (24 atoms, 3×3×3 k-mesh, spin-polarised): 25 min on 32 vCPUs (AMD EPYC).", "Our DFT code, PBEsol+U single point, 4 runs (24 atoms, spin-polarised): from 61 s (16 k-points, light settings) to 3.4 min (3×3×3 k-mesh) on 4 vCPUs (Intel Xeon), summing to 8.0 min.", "Our DFT code, PBEsol+U single point (24 atoms, 5×5×5 k-mesh, spin-polarised): 68 s on 16 vCPUs (Intel Xeon).", "Our DFT code, PBEsol+U search for the lowest filling of the orbitals, 2 runs (24 atoms, 2×2×2 k-mesh, spin-polarised, light settings): 34 s to 21 min each on 4 vCPUs (Intel Xeon).", "Our DFT code, PBEsol+U relaxation (24 atoms, 3×3×3 k-mesh, spin-polarised, 11 steps): 2.8 min on 16 vCPUs (Intel Xeon).", "Our DFT code, PBEsol+U single point with band energies, 3 runs (24 atoms, 5×5×5 k-mesh, spin-polarised): from 65 s (bands at 30 k-points) to 92 s (bands at 77 k-points) on 16 vCPUs (AMD EPYC), summing to 3.9 min.", "Our DFT code, PBEsol+U DFPT Γ-point phonons, permittivity and Born charges with their ground state (24 atoms, 48 k-points, 96-point k-mesh for the field's response in a reduced basis, spin-polarised): 62 min on 16 vCPUs (AMD EPYC).", "Together these used 524 vCPU-hours."]}}